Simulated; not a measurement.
{"formula": "Sc6Mn2In", "space_group": "Immm", "property": "Bader charges", "method": {"name": "r²SCAN, with Bader's analysis of the density", "program": "our DFT code", "known_error": "In our tests on over 100 crystals, our DFT code's and VASP's mean charges of an element differed by 0.01 e in the median, and by about 0.3 e at most, in perchlorates, where our DFT code's match a calculation with all the electrons."}, "notes": ["Sites are numbered by element in the order of the structure's list, and are given only where an element's atoms differ by 0.05 e or more.", "A Bader charge is not an oxidation state: in a salt it's usually smaller, and in an alloy it also counts how the atoms share the space.", "Our own script averages the atoms' charges, and gives any maximum of the density on a bond between two like atoms of a non-metal or metalloid to those atoms.", "Electrons between the atoms, as in an electride, count as an atom's unless the density has a maximum there.", "The remaining notes are on the crystal's structure and ground state.", "A non-collinear magnetic order, of which none was calculated, may be lower.", "r²SCAN can give a metal moments that are too large, or that the real one lacks, and can choose the wrong order."], "caution": "The crystal's structure or ground state is in some doubt; see the notes after the results.", "values": {"mean_charges_e": {"Sc": 1.13, "Mn": -2.19, "In": -2.43}, "charges_of_unlike_sites_e": {"Sc1": 1.03, "Sc2": 1.15, "Sc3": 1.22, "Mn1": -1.89, "Mn2": -2.48, "In1": -2.66, "In2": -2.2}, "mean_basin_volumes_Å3": {"Sc": 15.6, "Mn": 30.7, "In": 41.8}}, "structure": {"cell": {"a": 9.255, "b": 8.934, "c": 9.533}, "sites": [["Sc", "8l", 0, 0.2865, 0.2424], ["Sc", "8m", 0.2151, 0, 0.1849], ["Sc", "8n", 0.2815, 0.3123, 0], ["Mn", "4g", 0, 0.1353, 0], ["Mn", "4i", 0, 0, 0.3721], ["In", "2b", 0, 0.5, 0.5], ["In", "2d", 0.5, 0, 0.5]], "relaxed_in": "r²SCAN", "starting_structure": "a calculated one from the Alexandria database"}, "ground_state": {"method": "r²SCAN", "program": "our DFT code", "energy_above_hull_meV_per_atom": 62, "magnetic_order": "antiferromagnetic"}, "notes_on_the_results": {"notes": ["The remaining notes are on the crystal's structure and ground state.", "In its magnetic order, a distortion shifts atoms by up to 0.03 Å, which is averaged out in the structure that is given."]}, "run_times": {"this_property": ["Our DFT code, r²SCAN single point with Bader charges (36 atoms, 108 k-points, spin-polarised): 2.9 min on 16 vCPUs (AMD EPYC)."]}}